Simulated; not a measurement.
{"formula": "WSe2", "space_group": "P6_3/mmc", "property": "the electronic and static permittivities, Born charges and optical vibrations at Γ", "method": {"name": "the dielectric response, starting from the crystal as relaxed in HSEsol", "program": "our DFT code", "run_in": "HSEsol", "as_run": ["Our DFT code calculated the response to a field and the vibrations at Γ by perturbation theory in HSEsol, for the relaxed crystal."], "by_quantity": ["birefringence: HSEsol, of the electrons alone, at long wavelengths; in size", "refractive index: HSEsol, of the electrons alone, at long wavelengths"], "in_general": "Perturbation theory gives the electronic permittivity and, except in most magnets, the Born charges. Where it can't take the ground state's functional, another stands in. Harmonic vibrations give the ions' part. Against measurements, r²SCAN's electronic permittivity was typically 5% off (HSE06's 2%), at worst 31% high or 66% low, and the top frequency 3%. Across 120 crystals, r²SCAN's static permittivity was typically 4% off below 20, and 21% above. Our DFT code gives the electrons' response and force constants. A repeat uses VASP. Our own scripts take slopes where runs give only forces or Berry phases, impose symmetry and sum rules, find the modes, and apply Gonze and Lee's formulas."}, "notes": ["Our DFT code calculated the response to a field and the vibrations at Γ by perturbation theory in HSEsol, for the relaxed crystal."], "caution": "Some of these results are doubtful; see the notes after them.", "structure": {"cell": {"a": 3.258, "c": 13.381}, "sites": [["W", "2c", "1/3", "2/3", 0.25], ["Se", "4f", "1/3", "2/3", 0.626]], "relaxed_in": "HSEsol", "starting_structure": "a measured one from the Crystallography Open Database"}, "values": {"electronic_permittivity": 10.9, "static_permittivity": 11.1, "refractive_index": 3.301, "birefringence": 1.276, "lowest_optical_vibration_at_Γ_in_cm⁻¹": 18, "highest_vibration_at_Γ_without_the_longitudinal_shift_in_cm⁻¹": 324, "highest_vibration_at_Γ_with_the_longitudinal_shift_in_cm⁻¹": 324}, "notes_on_the_results": {"notes": ["Electronic permittivity ε∞, with the ions held: 13.48 in the plane of a and b and 5.74 along c, with a mean of 10.90. Well below the gap and above the vibrations, the mean gives a refractive index of 3.301, and the birefringence is 1.276, with the lower index for a field along c.", "Born charges in e, as means over directions: W −1.11 (principal values −1.34, −1.34 and −0.64), Se +0.55 (principal values +0.32, +0.67 and +0.67).", "Static permittivity, with the ions free and the cell held: 13.7 in the plane of a and b and 5.77 along c, with a mean of 11.1. Of the 0.18 that the ions add to the mean, 0.17 comes from the vibration at 260 cm⁻¹ (kinetic energy 54% Se and 46% W). The polar vibrations' mean frequency, weighted by what each adds and taken over inverse squares, is 263 cm⁻¹.", "Optical vibrations at Γ, without the longitudinal shift, in cm⁻¹: 18 (×2), 24, 182 (×2), 183 (×2), 260, 260* (×2), 260 (×2), 261, 323*, 324. Those marked * are infrared-active. The lowest one's kinetic energy is 54% W and 46% Se, and the highest one's 54% Se and 46% W. With the field that a long polar wave brings, the highest frequency in any direction is 324 cm⁻¹.", "The lowest frequency is too near zero to tell whether the crystal would distort, since for such a vibration a real one under 20 cm⁻¹ can't be told from an imaginary one."], "on_the_method": {"caveats": ["The lowest frequency is too near zero to tell whether the crystal would distort, since for such a vibration a real one under 20 cm⁻¹ can't be told from an imaginary one."]}}, "run_times": {"this_calculation": ["Our DFT code, HSEsol DFPT Γ-point phonons with their ground state (6 atoms, 128 k-points): 3.4 min on 16 vCPUs (AMD EPYC).", "Our DFT code, HSEsol single point (6 atoms, 72 k-points): 29 s on 16 vCPUs (AMD EPYC).", "Our DFT code, HSEsol DFPT permittivity and Born charges with their ground state (6 atoms, 72 k-points, 128-point k-mesh for the field's response in a reduced basis, 50-point k-mesh for the exact exchange in that response): 7.4 min on 32 vCPUs (AMD EPYC).", "Together these used 5.0 vCPU-hours."]}}